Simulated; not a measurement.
{"formula": "Ag4Au2In3", "space_group": "P-1", "property": "Bader charges", "method": {"name": "r²SCAN, with Bader's analysis of the density", "program": "our DFT code", "known_error": "In our tests on over 100 crystals, our DFT code's and VASP's mean charges of an element differed by 0.01 e in the median, and by about 0.3 e at most, in perchlorates, where our DFT code's match a calculation with all the electrons."}, "notes": ["Sites are numbered by element in the order of the structure's list, and are given only where an element's atoms differ by 0.05 e or more.", "A Bader charge is not an oxidation state: in a salt it's usually smaller, and in an alloy it also counts how the atoms share the space.", "Our own script averages the atoms' charges, and gives any maximum of the density on a bond between two like atoms of a non-metal or metalloid to those atoms.", "Electrons between the atoms, as in an electride, count as an atom's unless the density has a maximum there.", "The values leave out spin–orbit coupling."], "structure": {"cell": {"a": 5.183, "b": 5.138, "c": 7.586, "alpha": 76.43, "beta": 81.14, "gamma": 60.1}, "sites": [["Ag", "2i", 0.0109, 0.2052, 0.334], ["Ag", "2i", 0.3293, 0.3344, 0.9957], ["Au", "2i", 0.3272, 0.1256, 0.6694], ["In", "1a", 0, 0, 0], ["In", "2i", 0.3406, 0.5306, 0.3338]], "relaxed_in": "r²SCAN", "starting_structure": "a calculated one from the Alexandria database"}, "values": {"mean_charges_e": {"Ag": -0.08, "Au": -0.61, "In": 0.51}, "charges_of_unlike_sites_e": {"Ag1": -0.04, "Ag2": -0.11, "In1": 0.45, "In2": 0.54}, "mean_basin_volumes_Å3": {"Ag": 18.1, "Au": 21.7, "In": 18.1}}, "ground_state": {"method": "r²SCAN", "program": "our DFT code", "energy_above_hull_meV_per_atom": 74, "magnetic_order": "none"}, "run_times": {"this_property": ["Our DFT code, r²SCAN single point with Bader charges (9 atoms, 600 k-points): 32 s on 16 vCPUs (AMD EPYC)."]}}